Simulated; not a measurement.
{"material": "Au(111) on MoB(112) (α-MoB structure)", "family": "metal films on borides", "design": {"metal": "Au(111)", "substrate": "MoB(112)"}, "interface": "Au(111) on MoB(112) (α-MoB structure)", "metal_structure": "fcc", "model": "A clean film on a clean face, at 0 K. It is strained to a common cell with at least six of its atoms to a layer, and never to a smaller one or a multiple of that, even where the two lattices match, so it usually meets the face at many different sites. The work of adhesion is the work to part them, or twice the metal's surface energy if that is less. The contact angle follows from it by the Young–Dupré equation.", "method": "r²SCAN+rVV10 with PAW at 450 eV, in the DFT code. The learned potential PET-MAD searched for the face's reconstruction and the film's placing, and DFT relaxed the lowest that it found, with the ceramic's lower half held and the film's outer layers rigid. There is no dipole correction. Each material's crystal and surface energy, and an insulator's band edges, were calculated once beforehand, and aren't among this design's timed runs.", "check_against_measurements": {"summary": "The work of adhesion was compared with published wetting, mostly read at second hand (Samsonov 1973, Passerone 2006 and 2007, and others). Nearly all is of liquid drops, whose works were divided by 0.78, the median ratio of the liquids' measured tensions to the calculated surface energies. On 18 pairs, changes were 1.21 J/m² off, against 1.36 for predicting none. All 18 were calculated to wet fully, though 13 were measured at over 90°, perhaps on oxidised faces. Each value is then twice the metal's surface energy, whatever the substrate. With one disputed pair, Cu on TiB₂, the method is no better than predicting no change. The height is unchecked. Those pairs are all on TiB₂, ZrB₂ and HfB₂, so the other borides are unchecked, as are films of Sb, Bi and compounds.", "properties": {"work of adhesion": {"bar": "missed, with an error in a change of 1.21 J/m² where at most 0.45 was allowed, and 55% of signs right where 80% were needed", "least_change_taken_as_resolved": "1.3 J/m²"}}}, "work_of_adhesion_J_per_m2": 2.45, "work_to_part_J_per_m2": 2.65, "work_to_part_before_sides_relax_J_per_m2": 2.89, "work_to_part_by_PET_MAD_J_per_m2": 1.96, "contact_angle_degrees": 0, "metal_surface_energy_J_per_m2": 1.22, "ceramic_surface_energy_mean_of_both_faces_J_per_m2": 3.06, "first_layer_above_highest_ceramic_atom_angstrom": 1.99, "first_layer_to_nearest_ceramic_atom": {"Au–B": {"least_angstrom": 2.17, "mean_angstrom": 2.59}, "Au–Mo": {"least_angstrom": 2.7, "mean_angstrom": 2.84}}, "in_the_top_angstrom_of_a_cell_of_the_bare_face": "4 B and 4 Mo", "area_angstrom2": 115.5, "film_principal_strains": [0.0462, -0.0525], "angle_as_laid_between_film_shortest_in_plane_bond_and_face_shortest_repeat_degrees": 21.7, "k_mesh": [3, 2, 1], "crystals": ["MoB is indexed in I41/amd, with a = 3.111 Å, c = 16.931 Å, as DFT relaxed it. It started from the Crystallography Open Database's entry 9008953, which PET-MAD relaxed first."], "structure_relaxed_by_PET_MAD": {"cell_angstrom": [[4.4, 8.747, 0.0], [-8.8, 8.747, 0.0], [0.0, 0.0, 27.48]], "elements": ["B", "B", "B", "B", "B", "B", "Mo", "Mo", "Mo", "Mo", "Mo", "Mo", "Mo", "Mo", "Mo", "Mo", "Mo", "Mo", "B", "B", "B", "B", "B", "B", "B", "B", "B", "B", "B", "B", "Mo", "Mo", "Mo", "Mo", "Mo", "Mo", "Mo", "Mo", "Mo", "Mo", "Mo", "Mo", "B", "B", "B", "B", "B", "B", "B", "B", "B", "B", "B", "B", "Mo", "Mo", "Mo", "Mo", "Mo", "Mo", "Mo", "Mo", "Mo", "Mo", "Mo", "Mo", "B", "B", "B", "B", "B", "B", "B", "B", "B", "B", "B", "B", "Mo", "Mo", "Mo", "Mo", "Mo", "Mo", "Mo", "Mo", "Mo", "Mo", "Mo", "Mo", "B", "B", "B", "B", "B", "B", "Au", "Au", "Au", "Au", "Au", "Au", "Au", "Au", "Au", "Au", "Au", "Au", "Au", "Au", "Au", "Au", "Au", "Au", "Au", "Au", "Au", "Au", "Au", "Au", "Au", "Au", "Au", "Au", "Au", "Au", "Au", "Au", "Au", "Au", "Au", "Au", "Au", "Au", "Au", "Au", "Au", "Au", "Au", "Au", "Au", "Au", "Au", "Au", "Au", "Au", "Au", "Au", "Au", "Au", "Au", "Au", "Au", "Au", "Au", "Au", "Au", "Au", "Au", "Au"], "positions_angstrom": [[-5.514, 6.449, 5.5], [-5.514, 15.196, 5.5], [-1.114, 6.449, 5.5], [-4.388, 10.822, 5.5], [0.013, 2.076, 5.5], [0.013, 10.822, 5.5], [-2.19, 11.414, 5.799], [-6.59, 11.414, 5.799], [-2.19, 2.667, 5.799], [-3.31, 15.786, 5.798], [1.09, 7.04, 5.798], [-3.31, 7.04, 5.798], [-1.107, 8.787, 6.126], [-5.507, 8.787, 6.126], [3.294, 8.787, 6.126], [-4.393, 13.161, 6.125], [0.007, 4.414, 6.125], [-4.393, 4.414, 6.125], [-2.172, 13.824, 5.868], [2.228, 5.077, 5.868], [-2.172, 5.077, 5.868], [-3.328, 9.451, 5.869], [-7.728, 9.451, 5.869], [1.072, 9.451, 5.869], [-3.306, 14.566, 7.602], [1.094, 5.819, 7.602], [-3.306, 5.819, 7.602], [-2.195, 10.192, 7.602], [-6.595, 10.192, 7.602], [2.205, 10.192, 7.602], [-4.374, 10.866, 7.812], [0.027, 2.12, 7.812], [0.027, 10.866, 7.812], [-5.528, 6.493, 7.812], [-5.528, 15.239, 7.812], [-1.127, 6.493, 7.812], [-7.7, 8.232, 8.207], [1.1, 8.232, 8.207], [-3.3, 8.232, 8.207], [-2.2, 12.606, 8.207], [-6.6, 12.606, 8.207], [-2.2, 3.859, 8.207], [-4.4, 13.287, 8.384], [-0.0, 4.54, 8.384], [-4.4, 4.54, 8.384], [-1.1, 8.913, 8.384], [-5.5, 8.913, 8.384], [3.3, 8.913, 8.384], [-1.107, 14.006, 9.772], [-5.509, 14.005, 9.755], [-1.104, 5.252, 9.737], [-4.399, 9.623, 9.738], [0.006, 0.885, 9.756], [0.004, 9.641, 9.763], [-2.195, 10.329, 9.937], [-6.588, 10.318, 9.95], [2.21, 10.335, 9.933], [-3.313, 14.702, 9.939], [1.087, 5.954, 9.933], [-3.311, 5.947, 9.944], [-5.515, 7.662, 10.334], [3.285, 7.675, 10.311], [-1.107, 7.675, 10.313], [-4.392, 12.043, 10.334], [0.02, 3.295, 10.329], [0.009, 12.045, 10.338], [-2.201, 12.747, 10.552], [-6.605, 12.743, 10.543], [-2.198, 3.985, 10.536], [-7.704, 8.36, 10.546], [1.1, 8.385, 10.541], [-3.299, 8.358, 10.52], [-3.298, 13.454, 11.971], [1.109, 4.694, 11.984], [-3.302, 4.698, 11.991], [-2.195, 9.088, 11.976], [-6.592, 9.062, 11.994], [2.188, 9.08, 11.966], [-4.389, 9.756, 11.994], [-0.01, 1.061, 12.029], [0.002, 9.806, 12.054], [-1.103, 14.16, 12.075], [-5.516, 14.182, 12.024], [-1.095, 5.416, 11.988], [-3.343, 15.866, 12.406], [1.068, 7.128, 12.387], [-3.279, 7.116, 12.379], [-2.213, 11.484, 12.398], [-6.554, 11.498, 12.407], [-2.162, 2.753, 12.404], [-4.374, 12.204, 12.628], [0.06, 3.421, 12.686], [0.036, 12.154, 12.654], [-5.521, 7.741, 12.667], [3.252, 7.796, 12.589], [-1.124, 7.817, 12.572], [1.007, 8.72, 14.749], [-1.012, 4.281, 14.607], [0.7, 11.441, 14.717], [-1.281, 7.001, 14.566], [-3.771, 5.501, 14.686], [-1.859, 12.615, 14.876], [-1.728, 9.798, 14.692], [-4.219, 8.302, 14.686], [-2.065, 15.318, 14.76], [-4.394, 11.045, 14.531], [-7.054, 9.337, 14.362], [3.808, 7.668, 14.716], [-4.552, 13.753, 14.743], [1.657, 3.252, 15.0], [-0.95, 1.595, 14.774], [1.522, 5.958, 14.85], [2.765, 8.922, 17.186], [0.569, 4.558, 17.237], [-1.919, 2.92, 17.144], [0.287, 7.288, 17.165], [-2.12, 5.66, 17.06], [-0.182, 12.785, 17.209], [0.01, 10.029, 17.178], [-2.448, 8.38, 17.107], [-4.874, 6.781, 17.192], [-2.744, 11.103, 17.154], [-5.218, 9.508, 17.062], [-3.227, 16.611, 17.061], [-2.938, 13.875, 17.208], [-5.404, 12.226, 17.195], [0.826, 1.795, 17.226], [3.124, 6.214, 17.235], [0.087, 0.372, 19.613], [2.287, 4.745, 19.613], [-0.188, 3.105, 19.613], [2.012, 7.479, 19.613], [-0.463, 5.839, 19.613], [-2.938, 4.199, 19.613], [1.737, 10.212, 19.613], [-0.738, 8.572, 19.613], [-3.213, 6.932, 19.613], [-1.013, 11.305, 19.613], [-3.488, 9.665, 19.613], [-5.963, 8.025, 19.613], [-1.288, 14.039, 19.613], [-3.763, 12.399, 19.613], [-6.238, 10.759, 19.613], [-4.038, 15.132, 19.613], [1.004, 8.754, 21.98], [-1.196, 4.381, 21.98], [0.729, 11.488, 21.98], [-1.471, 7.114, 21.98], [-3.946, 5.474, 21.98], [-2.022, 12.581, 21.98], [-1.746, 9.848, 21.98], [-4.222, 8.208, 21.98], [-2.296, 15.314, 21.98], [-4.497, 10.941, 21.98], [-6.972, 9.301, 21.98], [3.754, 7.661, 21.98], [-4.772, 13.674, 21.98], [1.554, 3.288, 21.98], [-0.921, 1.648, 21.98], [1.279, 6.021, 21.98]]}, "structure_relaxed_by_DFT": {"cell_angstrom": [[4.4, 8.747, 0.0], [-8.8, 8.747, 0.0], [0.0, 0.0, 27.48]], "elements": ["B", "B", "B", "B", "B", "B", "Mo", "Mo", "Mo", "Mo", "Mo", "Mo", "Mo", "Mo", "Mo", "Mo", "Mo", "Mo", "B", "B", "B", "B", "B", "B", "B", "B", "B", "B", "B", "B", "Mo", "Mo", "Mo", "Mo", "Mo", "Mo", "Mo", "Mo", "Mo", "Mo", "Mo", "Mo", "B", "B", "B", "B", "B", "B", "B", "B", "B", "B", "B", "B", "Mo", "Mo", "Mo", "Mo", "Mo", "Mo", "Mo", "Mo", "Mo", "Mo", "Mo", "Mo", "B", "B", "B", "B", "B", "B", "B", "B", "B", "B", "B", "B", "Mo", "Mo", "Mo", "Mo", "Mo", "Mo", "Mo", "Mo", "Mo", "Mo", "Mo", "Mo", "B", "B", "B", "B", "B", "B", "Au", "Au", "Au", "Au", "Au", "Au", "Au", "Au", "Au", "Au", "Au", "Au", "Au", "Au", "Au", "Au", "Au", "Au", "Au", "Au", "Au", "Au", "Au", "Au", "Au", "Au", "Au", "Au", "Au", "Au", "Au", "Au", "Au", "Au", "Au", "Au", "Au", "Au", "Au", "Au", "Au", "Au", "Au", "Au", "Au", "Au", "Au", "Au", "Au", "Au", "Au", "Au", "Au", "Au", "Au", "Au", "Au", "Au", "Au", "Au", "Au", "Au", "Au", "Au"], "positions_angstrom": [[-5.514, 6.449, 5.5], [-5.514, 15.196, 5.5], [-1.114, 6.449, 5.5], [-4.388, 10.822, 5.5], [0.013, 2.076, 5.5], [0.013, 10.822, 5.5], [-2.19, 11.414, 5.799], [-6.59, 11.414, 5.799], [-2.19, 2.667, 5.799], [-3.31, 15.786, 5.798], [1.09, 7.04, 5.798], [-3.31, 7.04, 5.798], [-1.107, 8.787, 6.126], [-5.507, 8.787, 6.126], [3.294, 8.787, 6.126], [-4.393, 13.161, 6.125], [0.007, 4.414, 6.125], [-4.393, 4.414, 6.125], [-2.172, 13.824, 5.868], [2.228, 5.077, 5.868], [-2.172, 5.077, 5.868], [-3.328, 9.451, 5.869], [-7.728, 9.451, 5.869], [1.072, 9.451, 5.869], [-3.306, 14.566, 7.602], [1.094, 5.819, 7.602], [-3.306, 5.819, 7.602], [-2.195, 10.192, 7.602], [-6.595, 10.192, 7.602], [2.205, 10.192, 7.602], [-4.374, 10.866, 7.812], [0.027, 2.12, 7.812], [0.027, 10.866, 7.812], [-5.528, 6.493, 7.812], [-5.528, 15.239, 7.812], [-1.127, 6.493, 7.812], [-7.7, 8.232, 8.207], [1.1, 8.232, 8.207], [-3.3, 8.232, 8.207], [-2.2, 12.606, 8.207], [-6.6, 12.606, 8.207], [-2.2, 3.859, 8.207], [-4.4, 13.287, 8.384], [0.0, 4.54, 8.384], [-4.4, 4.54, 8.384], [-1.1, 8.913, 8.384], [-5.5, 8.913, 8.384], [3.3, 8.913, 8.384], [-1.106, 14.006, 9.752], [-5.505, 14.005, 9.733], [-1.104, 5.252, 9.726], [-4.396, 9.626, 9.728], [0.009, 0.886, 9.741], [0.007, 9.642, 9.745], [-2.19, 10.322, 9.91], [-6.584, 10.313, 9.916], [2.212, 10.328, 9.905], [-3.31, 14.698, 9.909], [1.091, 5.946, 9.901], [-3.312, 5.941, 9.915], [-5.51, 7.666, 10.335], [3.285, 7.679, 10.306], [-1.104, 7.68, 10.309], [-4.388, 12.048, 10.333], [0.025, 3.299, 10.328], [0.014, 12.05, 10.334], [-2.201, 12.741, 10.529], [-6.601, 12.742, 10.528], [-2.195, 3.98, 10.519], [-7.694, 8.361, 10.534], [1.108, 8.381, 10.524], [-3.29, 8.355, 10.505], [-3.292, 13.456, 11.971], [1.119, 4.697, 11.997], [-3.294, 4.703, 12.013], [-2.192, 9.092, 12.005], [-6.588, 9.056, 12.009], [2.19, 9.076, 11.98], [-4.389, 9.752, 11.966], [-0.015, 1.056, 11.995], [0.002, 9.799, 12.015], [-1.095, 14.149, 12.028], [-5.506, 14.185, 11.984], [-1.089, 5.414, 11.962], [-3.345, 15.874, 12.391], [1.072, 7.13, 12.357], [-3.276, 7.126, 12.362], [-2.201, 11.499, 12.376], [-6.557, 11.501, 12.382], [-2.15, 2.765, 12.386], [-4.376, 12.222, 12.646], [0.064, 3.429, 12.693], [0.04, 12.149, 12.657], [-5.508, 7.736, 12.689], [3.263, 7.798, 12.594], [-1.113, 7.818, 12.581], [1.018, 8.706, 14.712], [-0.996, 4.256, 14.593], [0.711, 11.416, 14.699], [-1.261, 6.986, 14.576], [-3.722, 5.471, 14.651], [-1.83, 12.595, 14.854], [-1.732, 9.774, 14.636], [-4.208, 8.286, 14.665], [-2.021, 15.303, 14.711], [-4.381, 11.016, 14.538], [-7.051, 9.326, 14.358], [3.816, 7.636, 14.715], [-4.523, 13.728, 14.666], [1.698, 3.241, 14.98], [-0.93, 1.566, 14.743], [1.528, 5.94, 14.816], [2.761, 8.906, 17.12], [0.571, 4.547, 17.162], [-1.919, 2.906, 17.061], [0.294, 7.285, 17.084], [-2.105, 5.642, 17.004], [-0.165, 12.787, 17.139], [-0.011, 10.025, 17.102], [-2.456, 8.356, 17.026], [-4.864, 6.772, 17.105], [-2.752, 11.077, 17.069], [-5.251, 9.504, 16.982], [-3.213, 16.588, 16.993], [-2.923, 13.857, 17.124], [-5.38, 12.228, 17.128], [0.813, 1.777, 17.149], [3.144, 6.199, 17.148], [0.067, 0.38, 19.465], [2.268, 4.754, 19.465], [-0.208, 3.114, 19.465], [1.992, 7.487, 19.465], [-0.483, 5.847, 19.465], [-2.958, 4.207, 19.465], [1.718, 10.22, 19.465], [-0.758, 8.58, 19.465], [-3.233, 6.94, 19.465], [-1.033, 11.314, 19.465], [-3.508, 9.674, 19.465], [-5.983, 8.034, 19.465], [-1.308, 14.047, 19.465], [-3.783, 12.407, 19.465], [-6.258, 10.767, 19.465], [-4.058, 15.14, 19.465], [0.984, 8.763, 21.832], [-1.216, 4.389, 21.832], [0.709, 11.496, 21.832], [-1.491, 7.123, 21.832], [-3.966, 5.483, 21.832], [-2.041, 12.589, 21.832], [-1.766, 9.856, 21.832], [-4.241, 8.216, 21.832], [-2.316, 15.323, 21.832], [-4.516, 10.949, 21.832], [-6.991, 9.309, 21.832], [3.734, 7.669, 21.832], [-4.791, 13.683, 21.832], [1.534, 3.296, 21.832], [-0.941, 1.656, 21.832], [1.259, 6.029, 21.832]]}, "work_of_adhesion_is_capped": "The calculated work to part is larger than the metal's own work of cohesion, so the work of adhesion is the latter. The work to part is the interface's, and a margin of under about 0.1 J/m² doesn't settle which would break first.", "run_times": ["search of a film's placings with PET-MAD (160 atoms): 145 s on 16 vCPUs (AMD EPYC).", "r²SCAN+rVV10 relaxation of a slab, 5 runs (64 to 160 atoms): 59 to 359 s each on 16 vCPUs (AMD EPYC, Intel Xeon)."]}